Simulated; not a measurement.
{"formula": "ScFe6Ga6", "space_group": "Immm", "property": "shifts of the vibrations at Γ with pressure", "method": {"name": "harmonic modes at Γ, from force constants by displacements in r²SCAN, in cells with 2% less and more volume, with the shape and atoms relaxed, in the same magnetic order", "program": "The DFT code, with our own scripts for the modes and their slopes", "known_error": "In our only test on a metal, Sb, the slope was nearly twice the measured one, while in 14 insulators without moments, half of 62 measured slopes, all under 10 cm⁻¹ per GPa, were met within 0.4."}, "notes": ["A Grüneisen parameter is −d ln ν/d ln V, and a slope is that times the frequency over the bulk modulus, both at zero pressure and 0 K.", "In our tests, two codes' Grüneisen parameters differed by up to 0.15 for lines above 170 cm⁻¹, and mostly by up to 0.4 for those from 90 to 150, and none under 90 was compared. For a line near 90 cm⁻¹ that pressure softens fast, they were −5.9 and −4.4.", "In our tests on 20 non-magnetic metals in r²SCAN, 1.5 times the k-points along each axis changed the highest line's Grüneisen parameter by 3% or less in 18, and by 10 and 14% in the other two.", "The k-points can move a metal's low modes far: in our tests a denser mesh raised one by half in one metal, and made a large imaginary one real in another.", "The remaining notes are on the crystal's structure and ground state.", "r²SCAN can give a metal moments that are too large, or that the real one lacks, and can choose the wrong order."], "caution": "Some of these results are doubtful; see the notes after them.", "structure": {"cell": {"a": 4.974, "b": 8.453, "c": 8.561}, "sites": [["Sc", "2a", 0, 0, 0], ["Fe", "4h", 0, 0.2571, 0.5], ["Fe", "8k", 0.25, 0.25, 0.25], ["Ga", "4g", 0, 0.3278, 0], ["Ga", "4i", 0, 0, 0.3416], ["Ga", "4j", 0.5, 0, 0.1791]], "relaxed_in": "r²SCAN", "starting_structure": "a measured one from the Crystallography Open Database"}, "values": {"highest_mode_slope_cm-1_per_GPa": 5.0, "highest_mode_gruneisen_parameter": 2.01, "least_gruneisen_parameter_of_modes_from_50_cm-1": 1.0, "modes": [{"frequency_cm-1": 93, "symmetry": "B2u", "allowed_in": "infrared", "gruneisen_parameter": 1.5, "slope_cm-1_per_GPa": 1.1, "kinetic_energy_and_motion": "Ga 65%, Sc 21%"}, {"frequency_cm-1": 107, "symmetry": "B1u", "allowed_in": "infrared", "gruneisen_parameter": 2.2, "slope_cm-1_per_GPa": 1.8, "kinetic_energy_and_motion": "Ga 70%, Fe 17%"}, {"frequency_cm-1": 110, "symmetry": "B2g", "allowed_in": "Raman", "gruneisen_parameter": 1.9, "slope_cm-1_per_GPa": 1.7, "kinetic_energy_and_motion": "Ga 100%"}, {"frequency_cm-1": 113, "symmetry": "B3u", "allowed_in": "infrared", "gruneisen_parameter": 1.9, "slope_cm-1_per_GPa": 1.7, "kinetic_energy_and_motion": "Ga 61%, Sc 26%"}, {"frequency_cm-1": 115, "symmetry": "Ag", "allowed_in": "Raman", "gruneisen_parameter": 1.6, "slope_cm-1_per_GPa": 1.5, "kinetic_energy_and_motion": "Ga 89%"}, {"frequency_cm-1": 122, "symmetry": "B1u", "allowed_in": "infrared", "gruneisen_parameter": 1.5, "slope_cm-1_per_GPa": 1.5, "kinetic_energy_and_motion": "Ga 90%"}, {"frequency_cm-1": 124, "symmetry": "B3u", "allowed_in": "infrared", "gruneisen_parameter": 1.8, "slope_cm-1_per_GPa": 1.8, "kinetic_energy_and_motion": "Ga 85%"}, {"frequency_cm-1": 137, "symmetry": "B1g", "allowed_in": "Raman", "gruneisen_parameter": 1.6, "slope_cm-1_per_GPa": 1.7, "kinetic_energy_and_motion": "Ga 81%, Fe 19%"}, {"frequency_cm-1": 152, "symmetry": "Ag", "allowed_in": "Raman", "gruneisen_parameter": 2.2, "slope_cm-1_per_GPa": 2.7, "kinetic_energy_and_motion": "Ga 99%"}, {"frequency_cm-1": 169, "symmetry": "Au", "allowed_in": "neither Raman nor infrared", "gruneisen_parameter": 1.0, "slope_cm-1_per_GPa": 1.4, "kinetic_energy_and_motion": "Fe 100%"}, {"frequency_cm-1": 170, "symmetry": "B3g", "allowed_in": "Raman", "gruneisen_parameter": 1.69, "slope_cm-1_per_GPa": 2.3, "kinetic_energy_and_motion": "Ga 100%"}, {"frequency_cm-1": 176, "symmetry": "B2g", "allowed_in": "Raman", "gruneisen_parameter": 1.75, "slope_cm-1_per_GPa": 2.4, "kinetic_energy_and_motion": "Ga 100%"}, {"frequency_cm-1": 179, "symmetry": "Ag", "allowed_in": "Raman", "gruneisen_parameter": 1.73, "slope_cm-1_per_GPa": 2.5, "kinetic_energy_and_motion": "Ga 94%"}, {"frequency_cm-1": 184, "symmetry": "B3u", "allowed_in": "infrared", "gruneisen_parameter": 1.63, "slope_cm-1_per_GPa": 2.4, "kinetic_energy_and_motion": "Fe 58%, Ga 42%"}, {"frequency_cm-1": 187, "symmetry": "B2u", "allowed_in": "infrared", "gruneisen_parameter": 1.63, "slope_cm-1_per_GPa": 2.4, "kinetic_energy_and_motion": "Ga 78%, Fe 22%"}, {"frequency_cm-1": 189, "symmetry": "B1u", "allowed_in": "infrared", "gruneisen_parameter": 1.65, "slope_cm-1_per_GPa": 2.5, "kinetic_energy_and_motion": "Fe 58%, Ga 42%"}, {"frequency_cm-1": 189, "symmetry": "B3g", "allowed_in": "Raman", "gruneisen_parameter": 1.8, "slope_cm-1_per_GPa": 2.7, "kinetic_energy_and_motion": "Ga 86%"}, {"frequency_cm-1": 207, "symmetry": "B1u", "allowed_in": "infrared", "gruneisen_parameter": 1.76, "slope_cm-1_per_GPa": 2.9, "kinetic_energy_and_motion": "Sc 78%, Ga 17%"}, {"frequency_cm-1": 210, "symmetry": "B3g", "allowed_in": "Raman", "gruneisen_parameter": 1.86, "slope_cm-1_per_GPa": 3.1, "kinetic_energy_and_motion": "Ga 96%"}, {"frequency_cm-1": 211, "symmetry": "B2u", "allowed_in": "infrared", "gruneisen_parameter": 1.83, "slope_cm-1_per_GPa": 3.1, "kinetic_energy_and_motion": "Fe 100%"}, {"frequency_cm-1": 218, "symmetry": "B3u", "allowed_in": "infrared", "gruneisen_parameter": 1.59, "slope_cm-1_per_GPa": 2.7, "kinetic_energy_and_motion": "Sc 58%, Ga 23%, Fe 19%"}, {"frequency_cm-1": 223, "symmetry": "Au", "allowed_in": "neither Raman nor infrared", "gruneisen_parameter": 1.75, "slope_cm-1_per_GPa": 3.1, "kinetic_energy_and_motion": "Fe 100%"}, {"frequency_cm-1": 229, "symmetry": "B3u", "allowed_in": "infrared", "gruneisen_parameter": 1.02, "slope_cm-1_per_GPa": 1.9, "kinetic_energy_and_motion": "Fe 91%"}, {"frequency_cm-1": 234, "symmetry": "B1u", "allowed_in": "infrared", "gruneisen_parameter": 1.77, "slope_cm-1_per_GPa": 3.3, "kinetic_energy_and_motion": "Fe 88%"}, {"frequency_cm-1": 235, "symmetry": "B2u", "allowed_in": "infrared", "gruneisen_parameter": 1.35, "slope_cm-1_per_GPa": 2.5, "kinetic_energy_and_motion": "Fe 65%, Sc 23%"}, {"frequency_cm-1": 242, "symmetry": "Ag", "allowed_in": "Raman", "gruneisen_parameter": 1.72, "slope_cm-1_per_GPa": 3.3, "kinetic_energy_and_motion": "Fe 83%, Ga 17%"}, {"frequency_cm-1": 242, "symmetry": "Au", "allowed_in": "neither Raman nor infrared", "gruneisen_parameter": 1.83, "slope_cm-1_per_GPa": 3.5, "kinetic_energy_and_motion": "Fe 100%"}, {"frequency_cm-1": 250, "symmetry": "B2u", "allowed_in": "infrared", "gruneisen_parameter": 1.21, "slope_cm-1_per_GPa": 2.4, "kinetic_energy_and_motion": "Sc 50%, Ga 28%, Fe 22%"}, {"frequency_cm-1": 252, "symmetry": "B1g", "allowed_in": "Raman", "gruneisen_parameter": 1.43, "slope_cm-1_per_GPa": 2.9, "kinetic_energy_and_motion": "Fe 81%, Ga 19%"}, {"frequency_cm-1": 272, "symmetry": "B3u", "allowed_in": "infrared", "gruneisen_parameter": 1.64, "slope_cm-1_per_GPa": 3.5, "kinetic_energy_and_motion": "Fe 82%, Ga 16%"}, {"frequency_cm-1": 277, "symmetry": "B3g", "allowed_in": "Raman", "gruneisen_parameter": 1.88, "slope_cm-1_per_GPa": 4.1, "kinetic_energy_and_motion": "Fe 82%, Ga 18%"}, {"frequency_cm-1": 284, "symmetry": "B2u", "allowed_in": "infrared", "gruneisen_parameter": 1.9, "slope_cm-1_per_GPa": 4.3, "kinetic_energy_and_motion": "Fe 54%, Ga 46%"}, {"frequency_cm-1": 287, "symmetry": "B3u", "allowed_in": "infrared", "gruneisen_parameter": 1.7, "slope_cm-1_per_GPa": 3.9, "kinetic_energy_and_motion": "Fe 85%"}, {"frequency_cm-1": 293, "symmetry": "B1u", "allowed_in": "infrared", "gruneisen_parameter": 1.8, "slope_cm-1_per_GPa": 4.2, "kinetic_energy_and_motion": "Fe 81%, Ga 19%"}, {"frequency_cm-1": 311, "symmetry": "B2u", "allowed_in": "infrared", "gruneisen_parameter": 2.09, "slope_cm-1_per_GPa": 5.1, "kinetic_energy_and_motion": "Fe 81%, Ga 19%"}, {"frequency_cm-1": 312, "symmetry": "B1u", "allowed_in": "infrared", "gruneisen_parameter": 2.01, "slope_cm-1_per_GPa": 5.0, "kinetic_energy_and_motion": "Fe 100%"}], "bulk_modulus_GPa": 126, "percent_change_of_axes_for_1_percent_of_volume": {"a": 0.33, "b": 0.35, "c": 0.32}}, "ground_state": {"method": "r²SCAN", "program": "dft", "energy_above_hull_meV_per_atom": 0, "magnetic_order": "ferromagnetic"}, "notes_on_the_results": {"notes": ["If it's really a metal, free electrons largely hide the infrared lines.", "A separate calculation of its harmonic spectrum, by frozen waves, found no imaginary mode at its own wavevectors."]}, "run_times": {"this_property": ["r²SCAN relaxation in a fixed cell, 6 runs (13 atoms, 500 k-points, spin-polarised): from 23 s (1 step) to 45 s (3 steps) on 16 vCPUs (AMD EPYC), summing to 3.8 min.", "r²SCAN finite-difference Γ-point phonons with their ground state, 3 runs (13 atoms, 500 k-points, spin-polarised): 12 to 36 min each on 16 vCPUs, summing to 64 min.", "Together these used 18 vCPU-hours."]}}